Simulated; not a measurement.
{"formula": "Rh2O3", "space_group": "R-3c", "property": "lattice thermal conductivity", "of": {"temperature_K": 600}, "method": {"name": "the phonons' Boltzmann equation with three-phonon, four-phonon and isotope scattering, and wave-like tunnelling between branches, on forces from r²SCAN", "program": "The DFT code, phono3py 4.13 and FourPhonon 1.3, with our own scripts for the force constants", "known_error": "In our test of r²SCAN near 300 K on 44 crystals that are bonded in three dimensions, it lay typically 13% above single crystals' measured values and 50% above polycrystals', and one in ten was off by a factor of 2."}, "notes": ["The conductivity is a mean over directions, for the perfect lattice as it is at 0 K, whether or not that survives to this temperature.", "The force constants were fitted to the forces in 96 randomly displaced supercells, with Born charges found by perturbation theory with r²SCAN.", "The strongest bonds set the cubic forces' share, which says little of a loosely held atom.", "The carriers' medians are weighted by the heat that each mode carries, and that of the free path needn't be the product of the other two. These medians follow whichever modes still carry the heat, so more scattering can raise them.", "Branches are counted from the lowest at each wavevector.", "The phonons' mesh has 1,089 wavevectors, and a listed mode's share of the heat is that of all its equivalent wavevectors together. The modes nearest Γ also stand for the longer waves that the mesh misses, so their shares, and those of the lowest frequencies, depend on the mesh.", "Tunnelling between branches is in the conductivity, and is left out of the shares of the heat and of the medians.", "The grains' walls are taken to scatter every phonon. The values by axis within one grain have the bulk crystal's tunnelling.", "Wavevectors q are in the reciprocal axes of the conventional cell.", "The remaining notes are on the crystal's structure and ground state.", "A real form can lie above another if it is made at high pressure or temperature. DFT can also misrank two forms, as r²SCAN puts rutile above anatase, and hcp Co above bcc."], "caution": "The crystal's structure or ground state is in some doubt; see the notes after the results.", "structure": {"cell": {"a": 5.139, "c": 13.878}, "sites": [["Rh", "12c", 0, 0, 0.151], ["O", "18e", 0.2998, 0, 0.25]], "relaxed_in": "r²SCAN", "starting_structure": "a calculated one from the Materials Project"}, "values": {"conductivity_W_per_m_K": 27, "conductivity_by_axis_W_per_m_K": {"a": 27, "b": 27, "c": 27}, "isotopically_pure_conductivity_W_per_m_K": 27, "conductivity_in_100_nm_grains_W_per_m_K": 15, "conductivity_by_axis_within_one_100_nm_grain_W_per_m_K": {"a": 16, "b": 16, "c": 15}, "frequency_below_which_heat_is_carried_in_100_nm_grains_cm-1": {"50%": 135, "90%": 245}, "percent_of_heat_by_the_lowest_three_branches_in_100_nm_grains": 65, "lattice_thermal_diffusivity_mm2_per_s": 7.5, "isochoric_heat_capacity_MJ_per_m3_K": 3.57, "heat_carriers": {"median_free_path_nm": 64, "median_speed_km_per_s": 3.7, "median_lifetime_ps": 14, "percent_of_heat_capacity_that_carries_half_the_heat": 1.7}, "frequency_below_which_heat_is_carried_cm-1": {"50%": 103, "90%": 229}, "percent_of_heat_by_frequency_cm-1": {"0 to 50": 17, "50 to 100": 30, "100 to 150": 24, "150 to 200": 12, "200 to 250": 12, "250 to 300": 4, "over 300": 2}, "percent_of_heat_by_branch": {"1": 34, "2": 16, "3": 27, "4": 3, "5": 4, "6": 2, "7 to 30": 14}, "modes_that_carry_the_most_heat": [{"branch": 3, "at": "q = (1/11, 0, 0)", "equivalent_wavevectors": 6, "frequency_cm-1": 47, "speed_km_per_s": 7.0, "lifetime_ps": 79, "percent_of_heat": 5.1}, {"branch": 3, "at": "q = (0, 0, 1/3)", "equivalent_wavevectors": 2, "frequency_cm-1": 51, "speed_km_per_s": 6.2, "lifetime_ps": 150, "percent_of_heat": 3.5}, {"branch": 1, "at": "q = (1/11, 0, 1/3)", "equivalent_wavevectors": 6, "frequency_cm-1": 34, "speed_km_per_s": 3.2, "lifetime_ps": 160, "percent_of_heat": 2.2}, {"branch": 1, "at": "q = (1/11, 0, 0)", "equivalent_wavevectors": 6, "frequency_cm-1": 24, "speed_km_per_s": 3.7, "lifetime_ps": 120, "percent_of_heat": 2.0}, {"branch": 1, "at": "q = (0, 1/11, 1/3)", "equivalent_wavevectors": 6, "frequency_cm-1": 34, "speed_km_per_s": 3.4, "lifetime_ps": 120, "percent_of_heat": 1.9}, {"branch": 3, "at": "q = (1/11, 1/11, 0)", "equivalent_wavevectors": 6, "frequency_cm-1": 81, "speed_km_per_s": 6.8, "lifetime_ps": 37, "percent_of_heat": 1.8}, {"branch": 3, "at": "q = (1/11, 0, 1/3)", "equivalent_wavevectors": 6, "frequency_cm-1": 75, "speed_km_per_s": 6.9, "lifetime_ps": 24, "percent_of_heat": 1.5}, {"branch": 1, "at": "q = (1/11, 1/11, 1/3)", "equivalent_wavevectors": 12, "frequency_cm-1": 48, "speed_km_per_s": 3.8, "lifetime_ps": 45, "percent_of_heat": 1.4}], "heat_capacity_weighted_anharmonic_linewidth_percent_of_frequency": 0.92, "cubic_forces_at_classical_thermal_displacements_percent_of_harmonic": 16, "four_phonon_percent_of_heat_carrying_phonons_scattering": 5, "tunnelling_percent_of_conductivity": 1}, "ground_state": {"method": "r²SCAN", "program": "dft", "energy_above_hull_meV_per_atom": 7, "magnetic_order": "none"}, "notes_on_the_results": {"notes": ["The conductivity would be 5% higher without four-phonon scattering, and 1% lower in the relaxation-time approximation.", "Our own correction for the longest sound waves, which phono3py's mesh samples poorly, gives 9% of the conductivity.", "By the fitted force constants, the lowest optical mode at Γ is 200 cm⁻¹, moving the atoms mostly along c, with 97% of its kinetic energy on Rh; and the lowest mode of the waves that double the cell, at q = (0, 1/2, 1), is 128 cm⁻¹, moving the atoms mostly along c, with 83% of its kinetic energy on Rh and 17% on O.", "A separate calculation of its harmonic spectrum, by frozen waves, found no imaginary mode at its own wavevectors.", "The remaining notes are on the crystal's structure and ground state.", "The crystal lies 7 meV per atom above another structure of this formula, one from the Materials Project in space group Pbca.", "In our tests on compounds of Rh, Ir, Pd, Pt or Au with oxygen or a halogen, so narrow a gap in r²SCAN was typically 45 to 65% narrower than HSE06's, which may itself be too wide."]}, "run_times": {"this_property": ["Drawing of randomly displaced supercells: 1 s on 4 vCPUs (AMD EPYC).", "r²SCAN single point, 58 runs: from 10 s (50 atoms, 12 k-points) to 29 s (50 atoms, 3×3×3 k-mesh) on 16 vCPUs (AMD EPYC), summing to 14 min.", "r²SCAN single point, 42 runs: from 17 s (30 atoms, 18 k-points) to 31 s (40 atoms, 16 k-points) on 4 vCPUs (AMD EPYC), summing to 17 min.", "r²SCAN DFPT permittivity and Born charges with their ground state (10 atoms, 6×6×6 k-mesh, further k-points of its own for the field's response): 26 s on 4 vCPUs (Intel Xeon Platinum 8488C).", "phono3py and FourPhonon, phonon Boltzmann transport with three-phonon scattering and randomly sampled four-phonon processes, after a fit of force constants to given forces (10 atoms, 1,089 three-phonon q-points): 4.3 min on 16 vCPUs (AMD EPYC).", "Together these used 6.0 vCPU-hours."]}}